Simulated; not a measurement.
{"formula": "Na3CeCl7", "space_group": "Cm", "property": "refractive index and optical absorption", "method": {"name": "r²SCAN+rVV10 by independent particles, moved to HSE06's gap, without excitons, local fields, phonons or spin–orbit coupling", "program": "dft", "known_error": "In our tests on 54 crystals with direct gaps over 1.2 eV, it missed the refractive index measured below the gap by 3% on average, while Abbe numbers were about a quarter too high, and absorption near the edge was often only half the measured."}, "notes": ["The onsets share the error of HSE06's gap. In our three tests on gaps that end in an empty f level, HSE06 without spin–orbit coupling lay 0 to 1.1 eV above the measured optical gap.", "Coordinates of k are in the reciprocal axes of the conventional cell."], "caution": "Some of these results are doubtful; see the notes after them.", "values": {"refractive_index_at_long_wavelengths": 1.84, "electronic_permittivity": 3.37, "refractive_index_at_589_nm": 2.01, "refractive_index_at_589_nm_by_polarisation": {"at 26° from a": 1.9, "along b": 2.06, "at 51° from c": 2.06}, "birefringence_at_long_wavelengths": 0.061, "birefringence_at_589_nm": 0.165, "abbe_number": null, "onset_of_direct_absorption_at_1_per_μm_eV": 2.29, "onset_above_band_gap_eV": 0.1, "onset_of_direct_absorption_at_10_per_μm_eV": 2.53, "direct_absorption_at_589_nm_per_μm": 0, "efficiency_of_an_ideal_solar_cell_0.5_μm_thick_by_direct_absorption_percent": 15.9}, "structure": {"cell": {"a": 8.553, "b": 10.443, "c": 6.922, "beta": 114.92}, "sites": [["Na", "2a", 0, 0, 0], ["Na", "4b", 0.0642, 0.2552, 0.5951], ["Ce", "2a", 0.4937, 0, 0.0536], ["Cl", "2a", 0.1559, 0, 0.7277], ["Cl", "2a", 0.3289, 0, 0.2995], ["Cl", "2a", 0.6528, 0, 0.7992], ["Cl", "4b", 0.2267, 0.3419, 0.3404], ["Cl", "4b", 0.4177, 0.2434, 0.8913]], "relaxed_in": "r²SCAN+rVV10", "starting_structure": "a calculated one from the Alexandria database"}, "ground_state": {"method": "r²SCAN+rVV10", "program": "dft", "energy_above_hull_meV_per_atom": 40, "magnetic_order": "none"}, "notes_on_the_results": {"notes": ["Every transition is moved up by 1.18 eV, which makes the least direct gap 2.21 eV, as in HSE06. That is also its band gap, to within 0.02 eV.", "The transition across r²SCAN+rVV10's least direct gap, at the zone-boundary point k = (0, 0, 0.5), is forbidden or nearly so: its Kane energy 2|p|²/m is under 0.01 eV. No transition at that point up to 3.0 eV higher has a mean Kane energy of 1 eV.", "Some polarisation reaches 1 per μm at 2.27 eV, and at 2.42 eV all of them do, a spread of 0.15 eV. The first polarisation lies at 49° from c and the last at 29° from a, 85° apart.", "Up to 9 eV, the mean ε₂, smoothed by 0.1 eV, has peaks of 2.3 at 3.0 eV, 1.1 at 5.0 eV and 1.9 at 7.8 eV.", "The mean index rises by 0.1355 from 656 to 486 nm, for an Abbe number of 7.5, which doesn't count, since the crystal absorbs at or near those wavelengths.", "Sunlight (AM1.5G) offers 10.7 mA/cm² above the band gap of 2.19 eV, of which a film 500 nm thick on a mirror, with no reflection at its front, absorbs 9.1. With only the radiative loss of a perfect absorber with that gap, a film's efficiency would be 15.9%. That is as uncertain as the absorption near the edge.", "The shift exceeds the gap that it corrects, so the strength of the absorption near the edge is uncertain. r²SCAN+rVV10 misplaces the f levels of Ce, so the transitions from or to them are unreliable.", "Spin–orbit coupling, which is left out, narrows the least direct gap by 0.17 eV, and may move the onsets by as much. The absorption at 589 nm could then be much stronger.", "The remaining notes are on the crystal's structure and ground state.", "The crystal's relaxation moved far from the starting structure.", "At its size, the gap in r²SCAN+rVV10 is typically 20 to 40% too narrow, by our tests, and can be under half the real one."]}, "run_times": {"this_property": ["HSE06 single point with band energies (11 atoms, 60 k-points, bands at 4 k-points): 2.8 min on 16 vCPUs (Intel Xeon).", "r²SCAN+rVV10 single point with independent-particle optics (11 atoms, 60 k-points, 108 bands, k·p interpolation between the k-points): 1.9 min on 4 vCPUs (Intel Xeon).", "r²SCAN+rVV10 single point with independent-particle optics (11 atoms, 60 k-points, 1 k-point for the optics, 29 empty bands): 91 s on 4 vCPUs (Intel Xeon).", "Together these used 58 vCPU-minutes."]}}